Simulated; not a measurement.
{"material": "amorphous Si₉₀H₁₀ at 2.199 g/cm³", "family": "covalent amorphous films", "design": {"base": "Si", "second": "H", "second_percent": 10, "third": null, "third_percent": 0, "fourth": null, "fourth_percent": 0, "packing": 96}, "nominal_atomic_percent": {"H": 10.0, "Si": 90.0}, "method": "One cell of this glass, which learned potentials quenched from the melt and DFT then relaxed. One cell's values scatter about the glass's. Springs hindered gas molecules from forming while it was hot, and where there is Si they also hinder any O from bonding to C or H. The density is an input. So fast a quench leaves far more dangling bonds than a real film has, and the composition may really crystallise or unmix. VASP then calculated the cells in r²SCAN+rVV10 at one k-point, without spin. A cell counts as relaxed if no force is over 0.15 eV/Å. A learned potential proposes how the ions follow a strain or a field, and directions in which it slides are pinned. That can leave one cell's modulus a fifth too high. The moduli are Voigt's averages, an upper bound. Neighbours are counted within 0.4 Å of the sum of their covalent radii but not across four-membered rings, and their means are over the atoms other than hydrogen. The mean bond length averages each kind of bond's median, and leaves out bonds to hydrogen. The formation energy is from the elements' crystals and molecules, whose runs had their own cutoff and k-meshes, with no correction. The electrons' responses are plain r²SCAN's. The spectrum is of independent electrons on a finer mesh, with the empty bands raised by HSE06's shift. The index is at 633 nm, from ε∞ in a finite field, with that spectrum's dispersion. A defect's absorption can pull a cell's index below √ε∞.", "check_against_measurements": {"summary": "Against measurements on deposited films, at their measured densities, this method's mean error, and its root-mean-square error in a change, were: Young's modulus 15% high and 31% (9 cases, and 4 with no value); index 31% high and 76% (10 cases, and 7 with no value); dielectric constant κ 4% low and 23% (13 cases, and 1 with no value). Over amorphous materials of all sorts, they were 1% high and 2% for 50 bond lengths, and 1% high and 13% for 53 coordination numbers. The index did no better than predicting no change. No formation energy or thermal conductivity was compared.", "properties": {"Young's modulus": {"bar": "missed, with an error in a change of 31%, against a bar of 22% and 143% for predicting no change", "least_change_taken_as_resolved": "37%"}, "dielectric constant κ": {"bar": "missed, with an error in a change of 23%, against a bar of 15% and 40% for predicting no change", "least_change_taken_as_resolved": "27%"}, "mean bond length": {"bar": "missed, with an error in a change of 2.7% among films, against a bar of 2% and 22% for predicting no change", "least_change_taken_as_resolved": "4%"}, "mean coordination number": {"bar": "missed, with an error in a change of 13% (15% among films), against a bar of 10% and 69% for predicting no change", "least_change_taken_as_resolved": "17%"}}, "failed": {"refractive index": "an error in a change of 76%, against a bar of 3.5% and 18% for predicting no change"}}, "atoms_in_the_cell": {"H": 10, "Si": 95}, "density_g_per_cm3": 2.199, "youngs_modulus_gpa": 103.629, "mean_coordination": 3.979, "mean_bond_length_angstrom": 2.36, "formation_energy_ev_per_atom": 0.249, "pressure_gpa": -0.431, "static_dielectric_constant": 14.042, "refractive_index": 4.179, "bulk_modulus_gpa": 61.708, "shear_modulus_gpa": 42.467, "electronic_dielectric_constant": 13.213, "hse06_gap_between_levels_at_gamma_ev": 0.825, "failures": [], "structure_from_the_learned_potential": {"cubic_cell_side_angstrom": 12.646, "positions_angstrom": {"H": [[5.886, 11.454, 8.459], [7.545, 12.487, 7.052], [2.527, 1.047, 7.025], [4.545, 0.569, 5.883], [0.569, 12.64, 5.145], [3.718, 10.742, 5.541], [6.119, 10.9, 5.909], [4.179, 12.563, 9.069], [5.742, 1.078, 10.019], [2.605, 5.289, 7.276]], "Si": [[1.05, 10.54, 7.284], [2.348, 7.61, 2.807], [1.707, 3.633, 9.99], [1.465, 11.284, 2.4], [10.055, 7.834, 4.474], [3.571, 1.668, 6.152], [8.394, 0.502, 6.021], [11.525, 0.928, 0.546], [3.235, 12.335, 10.187], [11.597, 4.233, 4.658], [3.917, 8.69, 1.499], [6.517, 10.335, 9.215], [9.188, 9.791, 5.43], [6.167, 2.334, 9.332], [7.37, 5.381, 11.548], [11.892, 11.815, 2.057], [5.843, 9.236, 2.792], [10.283, 5.475, 1.247], [5.486, 4.108, 10.699], [11.316, 9.627, 11.896], [8.93, 6.328, 5.97], [5.013, 12.552, 1.36], [2.123, 1.557, 11.015], [8.834, 10.539, 9.375], [5.958, 2.038, 1.191], [12.398, 12.225, 6.323], [2.371, 10.185, 0.553], [11.382, 6.217, 9.997], [8.408, 11.164, 1.008], [7.475, 9.373, 12.44], [0.822, 8.647, 12.185], [9.196, 0.061, 10.116], [10.081, 4.36, 6.445], [0.454, 7.215, 8.745], [6.561, 8.439, 7.931], [0.246, 2.762, 1.471], [0.171, 0.489, 11.399], [11.772, 1.494, 7.498], [2.425, 2.089, 0.618], [2.653, 9.726, 5.797], [2.536, 2.214, 4.043], [7.31, 0.945, 3.999], [3.732, 7.626, 6.113], [1.349, 6.767, 0.84], [8.64, 7.411, 8.036], [3.772, 4.669, 9.141], [10.244, 11.889, 5.361], [0.512, 5.95, 5.079], [11.029, 4.459, 8.568], [4.776, 3.168, 7.583], [12.241, 11.195, 10.4], [6.112, 5.085, 7.213], [4.173, 7.73, 10.518], [5.658, 8.04, 4.792], [8.253, 2.188, 0.707], [5.977, 2.877, 3.423], [6.699, 11.555, 2.638], [8.494, 2.082, 9.205], [9.282, 0.355, 12.45], [1.945, 8.46, 10.127], [3.584, 6.837, 0.065], [11.034, 0.624, 3.617], [12.287, 8.138, 5.057], [9.131, 4.072, 12.262], [11.324, 0.786, 9.671], [7.441, 7.994, 1.641], [9.757, 4.195, 3.151], [12.164, 8.814, 7.323], [2.803, 6.078, 4.514], [9.037, 6.746, 10.245], [0.111, 2.353, 3.807], [7.445, 4.711, 3.263], [3.852, 4.155, 3.5], [1.332, 9.398, 3.91], [9.245, 8.924, 11.016], [0.399, 3.388, 8.075], [10.463, 10.037, 1.41], [9.492, 2.225, 7.099], [10.372, 3.143, 10.416], [9.74, 7.775, 2.14], [12.401, 4.439, 11.122], [4.73, 6.856, 8.202], [1.106, 5.436, 7.259], [6.79, 6.0, 5.122], [4.122, 11.346, 12.113], [4.439, 3.331, 0.053], [6.765, 5.815, 1.245], [12.495, 4.949, 0.726], [4.522, 5.172, 1.383], [9.203, 1.9, 2.847], [9.897, 9.367, 7.635], [5.491, 9.66, 11.19], [1.668, 10.709, 9.486], [6.879, 9.617, 5.931], [2.949, 0.535, 2.369]]}}, "structure_relaxed_by_dft": {"cubic_cell_side_angstrom": 12.646, "positions_angstrom": {"H": [[5.763, 11.399, 8.452], [7.551, 12.468, 7.071], [2.512, 1.012, 7.059], [4.517, 0.488, 5.862], [0.596, 12.464, 4.963], [3.718, 10.744, 5.507], [6.144, 10.902, 5.923], [4.226, 0.08, 9.102], [5.892, 1.016, 10.12], [2.598, 5.265, 7.447]], "Si": [[1.071, 10.566, 7.296], [2.343, 7.604, 2.811], [1.699, 3.624, 9.951], [1.45, 11.272, 2.388], [10.038, 7.829, 4.469], [3.579, 1.609, 6.186], [8.392, 0.49, 6.032], [11.525, 0.964, 0.511], [3.275, 12.387, 10.188], [11.601, 4.241, 4.658], [3.906, 8.704, 1.499], [6.465, 10.338, 9.227], [9.187, 9.791, 5.413], [6.283, 2.283, 9.416], [7.291, 5.485, 11.581], [11.9, 11.839, 2.002], [5.83, 9.258, 2.816], [10.275, 5.522, 1.266], [5.509, 4.089, 10.697], [11.348, 9.609, 11.864], [8.876, 6.329, 5.963], [5.012, 12.54, 1.368], [2.061, 1.553, 10.998], [8.78, 10.571, 9.351], [5.925, 2.036, 1.159], [12.448, 12.21, 6.21], [2.352, 10.184, 0.54], [11.413, 6.24, 10.057], [8.41, 11.188, 1.014], [7.499, 9.399, 12.432], [0.83, 8.608, 12.18], [9.259, 0.042, 10.12], [10.068, 4.383, 6.431], [0.464, 7.241, 8.782], [6.597, 8.44, 7.959], [0.239, 2.769, 1.499], [12.611, 0.714, 11.197], [11.792, 1.471, 7.368], [2.391, 2.079, 0.606], [2.645, 9.735, 5.785], [2.53, 2.188, 4.078], [7.309, 0.945, 4.001], [3.714, 7.646, 6.13], [1.348, 6.746, 0.849], [8.664, 7.408, 8.036], [3.822, 4.565, 9.086], [10.252, 11.888, 5.333], [0.528, 5.942, 5.108], [10.973, 4.556, 8.561], [4.876, 3.023, 7.631], [12.421, 11.182, 10.487], [6.146, 5.045, 7.323], [4.18, 7.707, 10.533], [5.644, 8.041, 4.799], [8.221, 2.221, 0.671], [5.978, 2.863, 3.396], [6.707, 11.566, 2.664], [8.626, 2.06, 9.234], [9.282, 0.383, 12.448], [1.984, 8.458, 10.127], [3.586, 6.831, 0.087], [11.021, 0.63, 3.579], [12.27, 8.129, 5.087], [9.049, 4.184, 12.305], [11.393, 0.288, 9.339], [7.431, 8.027, 1.648], [9.753, 4.223, 3.165], [12.165, 8.839, 7.353], [2.82, 6.088, 4.524], [9.05, 6.776, 10.256], [0.1, 2.342, 3.831], [7.436, 4.715, 3.274], [3.858, 4.136, 3.521], [1.307, 9.391, 3.904], [9.257, 8.966, 10.986], [0.303, 3.385, 8.113], [10.477, 10.05, 1.38], [9.519, 2.215, 7.069], [10.225, 3.41, 10.445], [9.736, 7.799, 2.136], [12.394, 4.398, 11.123], [4.757, 6.921, 8.217], [1.079, 5.433, 7.308], [6.72, 5.967, 5.14], [4.112, 11.352, 12.116], [4.393, 3.342, 0.047], [6.723, 5.856, 1.294], [12.488, 4.942, 0.739], [4.501, 5.167, 1.413], [9.188, 1.931, 2.814], [9.886, 9.391, 7.633], [5.488, 9.654, 11.219], [1.792, 10.705, 9.477], [6.887, 9.608, 5.943], [2.945, 0.532, 2.376]]}}, "run_times": ["melt and quenches on learned NEPs in LAMMPS, and an anneal on PET-MAD-S 1.6, 6 runs (105 to 111 atoms): 3,430 to 6,322 s each on 4 vCPUs (AMD EPYC).", "r²SCAN+rVV10 relaxation in VASP, 6 runs (105 to 111 atoms): 149 to 745 s each on 16 vCPUs (AMD EPYC, Intel Xeon).", "r²SCAN response to a field in VASP, 3 runs (105 to 111 atoms): 895 to 1,161 s each on 16 vCPUs (AMD EPYC, Intel Xeon).", "r²SCAN+rVV10 force constants in VASP, 3 runs (105 to 111 atoms): 380 to 665 s each on 16 vCPUs (AMD EPYC).", "r²SCAN+rVV10 elastic constants in VASP, 6 runs (105 to 111 atoms): 423 to 688 s each on 16 vCPUs (AMD EPYC, Intel Xeon).", "HSE06 levels in VASP, 4 runs (105 to 111 atoms): 68 to 520 s each on 16 vCPUs (AMD EPYC, Intel Xeon).", "r²SCAN optical spectrum in VASP, 4 runs (105 to 111 atoms): 216 to 339 s each on 16 vCPUs (AMD EPYC, Intel Xeon).", "r²SCAN response to a field in VASP, with no result: 63 s on 16 vCPUs (AMD EPYC)."]}